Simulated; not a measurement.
{"formula": "I2O5", "space_group": "P2_1/c", "property": "refractive index and optical absorption", "method": {"name": "r²SCAN by independent particles, moved to HSE06's gap, without excitons, local fields, phonons or spin–orbit coupling", "program": "dft", "known_error": "In our tests on 54 crystals with direct gaps over 1.2 eV, it missed the refractive index measured below the gap by 3% on average, while Abbe numbers were about a quarter too high, and absorption near the edge was often only half the measured."}, "notes": ["Local fields would lower the index and the absorption most for light polarised perpendicular to its layers. In our tests on four layered semiconductors, that index less the one within the layers was 0.2 to 0.6 too high, so a large birefringence may be half the real one, and a small one many times too small or of the wrong sign. If p, d or f levels of I form a band edge, spin–orbit coupling mixes them, which can brighten a weak or forbidden transition, though not one that parity forbids, and can shrink the spread between polarisations.", "Coordinates of k are in the reciprocal axes of the conventional cell.", "The remaining notes are on the crystal's structure and ground state.", "The gap in r²SCAN is typically 20 to 30% too narrow, by our tests."], "caution": "Some of these results are doubtful; see the notes after them.", "values": {"refractive_index_at_long_wavelengths": 2.15, "electronic_permittivity": 4.61, "refractive_index_at_589_nm": 2.23, "refractive_index_at_589_nm_by_polarisation": {"at 7° from c": 2.11, "along b": 2.21, "nearly perpendicular to the bc plane": 2.38}, "birefringence_at_long_wavelengths": 0.222, "birefringence_at_589_nm": 0.265, "abbe_number": 17, "onset_of_direct_absorption_at_1_per_μm_eV": 4.11, "onset_above_band_gap_eV": 0.08, "onset_of_direct_absorption_at_10_per_μm_eV": 4.22, "direct_absorption_at_589_nm_per_μm": 0, "efficiency_of_an_ideal_solar_cell_0.5_μm_thick_by_direct_absorption_percent": 0.0}, "structure": {"cell": {"a": 11.034, "b": 5.068, "c": 8.237, "beta": 107.25}, "sites": [["I", "4e", 0.126, 0.1188, 0.2157], ["I", "4e", 0.3739, 0.6783, 0.1589], ["O", "4e", 0.0145, 0.6544, 0.6545], ["O", "4e", 0.1958, 0.0367, 0.4341], ["O", "4e", 0.2497, 0.5305, 0.6209], ["O", "4e", 0.3095, 0.0066, 0.7968], ["O", "4e", 0.4897, 0.6429, 0.8339]], "relaxed_in": "r²SCAN", "starting_structure": "a calculated one from the Materials Project"}, "ground_state": {"method": "r²SCAN", "program": "dft", "energy_above_hull_meV_per_atom": 0, "magnetic_order": "none"}, "notes_on_the_results": {"notes": ["Every transition is moved up by 0.81 eV, which makes the least direct gap 4.09 eV, as in HSE06. The band gap in HSE06 is 4.03 eV, and without phonons nothing is absorbed between the two.", "The transition across r²SCAN's least direct gap, at a point near k = (0.24, 0, −0.41), is weak: its Kane energy 2|p|²/m is 0.42 eV, as a mean over polarisations. The first transition at that point whose mean Kane energy is 1 eV or more lies 0.23 eV higher.", "Some polarisation reaches 1 per μm at 4.09 eV, and at 4.20 eV all of them do, a spread of 0.11 eV. The first polarisation lies at 46° from c and the last at 10° from c, 56° apart.", "Up to 11 eV, the mean ε₂, smoothed, has a peak of 5.8 at 5.5 eV.", "Spin–orbit coupling, which is left out, narrows the least direct gap by 0.09 eV, and may move the onsets by as much.", "The onsets share the error of HSE06's gap. In our tests on crystals other than halides to which it gave 4 to 6 eV, HSE06 missed 14 measured band gaps by 0.4 eV on average, nearly always too narrow, and 28 edges of absorption by as much, either way."]}, "run_times": {"this_property": ["HSE06 single point with band energies (28 atoms, 12 k-points, bands at 9 k-points): 43 s on 16 vCPUs (AMD EPYC).", "r²SCAN single point with independent-particle optics, 2 runs (28 atoms, 36 k-points): 45 s (1 k-point for the optics, 46 empty bands) and 23 min (91 empty bands) on 4 vCPUs (AMD EPYC).", "Together these used 1.8 vCPU-hours."]}}